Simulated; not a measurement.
{"material": "amorphous SiO₂/largely crystalline HfO₂ with an oxide layer of 75% Ta and 25% Cs", "family": "dipole layers between amorphous silica and largely crystalline hafnia", "design": {"dopant": "Ta", "codopant": "Cs", "share": 25}, "added_cations_1e14_per_cm2": {"Cs": 1.81, "Ta": 5.44}, "method": "Learned potentials made this structure. NEP89 quenched the two films, and PET-MAD relaxed them, and then, with every mass set to 25 u, melted the middle of the stack at 5000 K, held it at 3200 K for 4.5 ps, cooled it to 1400 K in 9 ps and then to 100 K, and relaxed it. r²SCAN at 500 eV (PAW, Γ point, dipole correction) then relaxed it for up to 12 steps, towards 0.12 eV/Å. Atoms tagged 0 stayed where the potentials put them, and those tagged 2 moved as one body. The undoped stacks' and crystalline oxides' values were calculated beforehand in the DFT code, with the same PAW files. A threshold shift is the vacuum step of a blank, which is the same stack with a layer of HfO₂, less this stack's.", "check_against_measurements": "This method missed its check: for six elements, differences between mean shifts were 0.32 V off, where 0.25 was allowed and predicting no change gives 0.44. That supports a large change's direction, and not its size. The other quantities are unchecked. No measured shift was compared for Cs.", "limits": "There is no silicon channel, gate metal or fixed charge, and the layer was put at the interface by hand. The potentials have no explicit long-range electrostatics. PET-MAD's energies favour large dipoles more than r²SCAN's do, so it probably exaggerates differences between layers. The slab's free faces can set its gap. The melt's height is fixed by an assumed volume for each oxide, which the added thickness mostly repeats.", "note": "This is one small glass. Its step scatters from glass to glass by 0.6 to 1.2 V, depending on the layer, so only the mean of many is a prediction. A state's shares are as the DFT code divides it among the atoms, and another division would give other shares.", "zero_of_the_shifts": "The blank only adds HfO₂ to HfO₂, which should shift nothing, yet its vacuum step lies 0.26 ± 0.05 V from that of the stack with no layer, for an unknown cause. So the zero of these shifts is unsure by about that much, and those from the blank were mostly more negative than the measured ones.", "threshold_shift_of_all_cells_V": {"mean": -0.837, "standard_error": 0.093, "cells": 128, "mean_from_the_stack_with_no_layer": -0.572}, "r2SCAN": {"vacuum_step_hafnia_less_silica_eV": -0.667, "slab_gap_eV": 3.622, "highest_filled_state_shares": {"Si": 0.05, "O": 0.93, "Hf": 0.0, "Ta": 0.0, "Cs": 0.01}, "lowest_empty_state_shares": {"Si": 0.0, "O": 0.36, "Hf": 0.2, "Ta": 0.44, "Cs": 0.0}, "threshold_shift_V": -0.934, "largest_force_left_eV_per_angstrom": 0.52, "dopants": {"Cs": {"effective_coordination_number": 7.27, "oxygen_bond_angstrom": 3.146, "share_of_its_oxygens_on_Si": 0.67, "share_of_its_oxygens_on_Hf": 0.33}, "Ta": {"effective_coordination_number": 4.29, "oxygen_bond_angstrom": 1.892, "share_of_its_oxygens_on_Si": 0.15, "share_of_its_oxygens_on_Hf": 0.73}}, "Si_O_Si_bridges": 44, "oxygens_on_one_Si": 8, "O_O_bonds": 0}, "structure_from_the_learned_potentials": {"cell_angstrom": [10.5, 10.5, 30.0], "elements": "Si Si Si Si O Si O O O O O O O O Si O Si O O O O Si Si O Si O Si Si O Si O Si O O Si O O Si Si O Si O O O Si O Si O O O O O O O O Si O O O Si O O O O O O Si O O O Si O O O O Hf Hf Hf O O Hf O Hf O Hf O O Hf O O Hf Hf O O Hf Hf O O Hf Hf O O O O Hf O O Hf O Hf O O Hf O O O O O O O Hf O O O O Hf Hf O O O O O Hf Hf O O O O O O O O Hf Hf O Ta O O Cs O Ta Cs Ta Ta O O O O O O O Ta O O O Ta O O", "tags": "101101010100101010011001100100000010100100011100110111110010110101011110122222222111122111122121111111221112212121212212111211212211122212122222111111111111111111111111", "positions_angstrom": [[4.802, 1.032, 10.979], [0.029, 0.477, 6.265], [7.229, 2.699, 10.886], [2.245, 2.199, 9.972], [0.359, 4.674, 5.626], [0.706, 3.997, 11.468], [9.82, 3.483, 7.648], [7.432, 1.245, 11.434], [0.684, 6.24, 7.836], [5.593, 2.442, 10.225], [0.181, 1.954, 5.614], [3.672, 9.9, 7.918], [0.96, 8.846, 12.089], [10.15, 7.222, 5.637], [4.583, 3.854, 9.638], [7.643, 7.976, 5.715], [10.374, 6.074, 9.205], [6.54, 6.491, 7.513], [8.519, 3.264, 5.345], [5.067, 10.212, 10.135], [4.08, 0.848, 14.972], [5.299, 6.483, 8.525], [2.772, 0.63, 7.316], [7.196, 3.902, 11.929], [8.215, 10.29, 11.445], [7.267, 3.893, 7.568], [9.726, 9.904, 8.786], [4.699, 1.772, 13.838], [4.418, 3.445, 8.017], [9.18, 8.419, 6.142], [9.658, 9.838, 5.466], [4.358, 3.107, 6.446], [4.987, 6.878, 5.434], [2.139, 1.494, 8.544], [3.438, 4.211, 12.721], [1.559, 10.446, 6.474], [7.39, 9.174, 12.136], [0.732, 6.16, 6.206], [6.57, 6.749, 5.925], [5.126, 7.92, 9.212], [3.713, 6.039, 6.097], [9.44, 8.628, 7.761], [3.912, 6.239, 7.701], [4.647, 4.239, 11.622], [4.106, 9.164, 9.321], [9.815, 2.403, 18.234], [8.556, 4.02, 8.522], [9.779, 0.637, 7.71], [5.158, 0.898, 12.539], [2.0, 4.668, 12.225], [2.232, 6.563, 5.704], [0.926, 2.504, 10.848], [5.439, 5.24, 9.556], [0.26, 7.387, 10.083], [8.303, 3.066, 9.774], [0.219, 9.972, 13.084], [7.074, 5.351, 5.274], [8.817, 5.601, 8.846], [10.141, 4.024, 12.669], [9.993, 3.36, 6.037], [0.325, 4.889, 10.199], [3.227, 1.285, 10.869], [3.708, 4.437, 5.749], [0.646, 9.847, 9.557], [3.584, 1.677, 6.358], [3.44, 2.684, 13.313], [7.146, 3.866, 5.943], [2.988, 3.644, 9.908], [2.807, 8.617, 10.162], [8.538, 10.023, 9.842], [1.209, 8.659, 10.502], [5.812, 2.971, 5.713], [7.964, 0.753, 16.218], [0.66, 6.607, 24.673], [7.663, 6.606, 24.665], [4.163, 10.488, 23.195], [5.912, 2.652, 24.295], [7.662, 10.49, 23.197], [5.912, 4.123, 22.903], [9.415, 6.651, 22.71], [9.412, 2.652, 24.302], [7.765, 0.06, 21.012], [2.097, 1.245, 15.21], [1.409, 0.428, 13.582], [0.705, 6.496, 16.717], [5.914, 6.65, 22.71], [9.413, 4.123, 22.911], [2.125, 6.527, 20.425], [1.506, 3.14, 14.785], [8.95, 3.28, 14.911], [9.376, 9.676, 16.281], [7.663, 5.237, 23.192], [7.658, 3.8, 24.723], [0.64, 5.156, 21.011], [0.663, 5.239, 23.198], [6.055, 1.167, 20.587], [2.959, 7.879, 19.222], [4.089, 5.933, 20.996], [6.989, 4.294, 18.934], [2.522, 0.996, 20.676], [9.968, 10.097, 18.44], [1.865, 10.145, 16.565], [2.409, 1.403, 22.713], [2.411, 9.376, 22.912], [0.882, 1.019, 18.036], [2.414, 10.422, 18.949], [4.261, 0.102, 21.134], [0.66, 10.49, 23.198], [5.914, 1.4, 22.712], [5.869, 6.829, 20.589], [2.409, 6.654, 22.714], [1.478, 2.42, 19.525], [4.162, 5.238, 23.194], [8.996, 4.791, 19.239], [4.164, 6.604, 24.668], [0.519, 6.284, 18.77], [9.412, 9.374, 22.906], [4.163, 3.797, 24.721], [4.063, 2.284, 19.99], [5.913, 9.372, 22.906], [9.578, 9.534, 20.39], [4.696, 9.194, 17.07], [6.722, 2.939, 20.305], [0.662, 1.357, 24.673], [5.086, 3.781, 17.954], [9.417, 6.411, 20.502], [2.412, 2.652, 24.298], [0.409, 7.907, 20.756], [7.661, 9.048, 24.723], [0.659, 9.05, 24.724], [7.523, 5.652, 21.092], [5.898, 2.79, 14.28], [0.348, 4.158, 18.87], [2.411, 7.902, 24.299], [4.163, 9.047, 24.722], [0.663, 3.8, 24.726], [8.384, 8.001, 19.963], [7.663, 1.357, 24.672], [0.696, 0.142, 21.075], [4.162, 1.355, 24.667], [2.412, 4.124, 22.909], [9.412, 1.403, 22.716], [5.913, 7.9, 24.295], [9.411, 7.901, 24.296], [7.614, 8.854, 17.021], [3.473, 3.259, 18.495], [0.209, 4.451, 16.795], [6.123, 6.043, 18.85], [8.966, 6.924, 12.532], [2.532, 2.235, 17.147], [8.775, 2.351, 16.556], [5.164, 8.453, 13.891], [2.936, 8.925, 17.677], [0.062, 4.196, 14.571], [6.298, 0.647, 18.606], [9.653, 0.2, 12.119], [6.966, 5.727, 14.149], [9.938, 7.86, 16.694], [7.528, 3.513, 17.2], [2.421, 7.493, 16.599], [4.223, 5.145, 13.804], [6.034, 4.468, 13.374], [0.424, 6.003, 14.709], [9.94, 9.368, 14.371], [0.024, 1.153, 16.135], [6.261, 9.392, 18.124], [2.485, 4.803, 18.956], [5.758, 8.64, 19.734]]}, "structure_after_r2SCAN": {"cell_angstrom": [10.5, 10.5, 30.0], "elements": "Si Si Si Si O Si O O O O O O O O Si O Si O O O O Si Si O Si O Si Si O Si O Si O O Si O O Si Si O Si O O O Si O Si O O O O O O O O Si O O O Si O O O O O O Si O O O Si O O O O Hf Hf Hf O O Hf O Hf O Hf O O Hf O O Hf Hf O O Hf Hf O O Hf Hf O O O O Hf O O Hf O Hf O O Hf O O O O O O O Hf O O O O Hf Hf O O O O O Hf Hf O O O O O O O O Hf Hf O Ta O O Cs O Ta Cs Ta Ta O O O O O O O Ta O O O Ta O O", "tags": "101101010100101010011001100100000010100100011100110111110010110101011110122222222111122111122121111111221112212121212212111211212211122212122222111111111111111111111111", "positions_angstrom": [[4.808, 1.02, 11.013], [0.029, 0.477, 6.265], [7.167, 2.67, 10.885], [2.255, 2.192, 9.975], [0.359, 4.674, 5.626], [0.663, 3.956, 11.469], [9.82, 3.483, 7.648], [7.265, 1.158, 11.32], [0.684, 6.24, 7.836], [5.535, 2.466, 10.24], [0.181, 1.954, 5.614], [3.672, 9.9, 7.918], [0.805, 8.807, 12.094], [10.15, 7.222, 5.637], [4.566, 3.876, 9.647], [7.643, 7.976, 5.715], [10.377, 6.05, 9.206], [6.54, 6.491, 7.513], [8.519, 3.264, 5.345], [5.061, 10.2, 10.159], [3.807, 0.905, 14.948], [5.299, 6.483, 8.525], [2.772, 0.63, 7.316], [7.12, 3.782, 12.016], [8.106, 10.227, 11.392], [7.267, 3.893, 7.568], [9.726, 9.904, 8.786], [4.462, 1.835, 13.834], [4.418, 3.445, 8.017], [9.18, 8.419, 6.142], [9.658, 9.838, 5.466], [4.358, 3.107, 6.446], [4.987, 6.878, 5.434], [2.139, 1.494, 8.544], [3.365, 4.32, 12.642], [1.559, 10.446, 6.474], [7.311, 9.07, 12.052], [0.732, 6.16, 6.206], [6.57, 6.749, 5.925], [5.09, 7.916, 9.211], [3.713, 6.039, 6.097], [9.44, 8.628, 7.761], [3.912, 6.239, 7.701], [4.6, 4.361, 11.566], [4.085, 9.171, 9.344], [9.33, 2.106, 18.241], [8.556, 4.02, 8.522], [9.779, 0.637, 7.71], [5.052, 0.933, 12.6], [1.912, 4.76, 12.168], [2.232, 6.563, 5.704], [0.934, 2.475, 10.849], [5.476, 5.229, 9.523], [0.279, 7.348, 10.084], [8.252, 3.093, 9.796], [-0.007, 9.871, 13.11], [7.074, 5.351, 5.274], [8.817, 5.601, 8.846], [10.099, 3.867, 12.668], [9.993, 3.36, 6.037], [0.252, 4.827, 10.188], [3.231, 1.258, 10.842], [3.708, 4.437, 5.749], [0.628, 9.833, 9.573], [3.584, 1.677, 6.358], [3.311, 2.781, 13.169], [7.146, 3.866, 5.943], [2.968, 3.649, 9.897], [2.781, 8.638, 10.201], [8.51, 10.0, 9.807], [1.175, 8.646, 10.529], [5.812, 2.971, 5.713], [7.589, 0.538, 16.089], [0.063, 6.305, 24.719], [7.066, 6.305, 24.712], [3.566, 10.186, 23.241], [5.315, 2.351, 24.342], [7.066, 10.188, 23.243], [5.316, 3.821, 22.949], [8.818, 6.35, 22.756], [8.815, 2.35, 24.348], [7.239, -0.249, 21.105], [1.844, 0.974, 15.349], [1.172, 0.298, 13.663], [0.277, 6.215, 16.789], [5.317, 6.349, 22.756], [8.816, 3.822, 22.958], [1.534, 6.188, 20.503], [1.339, 2.904, 14.862], [8.722, 3.005, 14.848], [8.928, 9.41, 16.25], [7.066, 4.936, 23.239], [7.062, 3.498, 24.769], [-0.035, 4.897, 21.037], [0.066, 4.938, 23.244], [5.528, 0.798, 20.589], [2.395, 7.612, 19.469], [3.433, 5.429, 21.044], [6.44, 4.011, 18.788], [1.982, 0.748, 20.733], [9.494, 9.81, 18.412], [1.677, 9.887, 16.645], [1.812, 1.102, 22.759], [1.814, 9.074, 22.958], [0.42, 0.72, 18.082], [1.9, 10.126, 19.056], [3.697, -0.16, 21.18], [0.064, 10.188, 23.244], [5.317, 1.098, 22.759], [5.18, 6.359, 20.659], [1.812, 6.352, 22.761], [0.968, 2.176, 19.573], [3.566, 4.937, 23.24], [8.408, 4.516, 19.224], [3.567, 6.303, 24.714], [-0.091, 6.026, 18.818], [8.815, 9.073, 22.953], [3.566, 3.496, 24.767], [3.561, 1.988, 19.996], [5.316, 9.07, 22.952], [9.045, 9.324, 20.395], [4.399, 8.578, 17.504], [6.186, 2.549, 20.075], [0.065, 1.056, 24.719], [4.503, 3.619, 17.966], [8.776, 6.176, 20.456], [1.815, 2.35, 24.344], [-0.316, 7.669, 20.789], [7.064, 8.747, 24.769], [0.062, 8.748, 24.77], [6.959, 5.397, 21.126], [5.662, 2.82, 14.35], [-0.233, 3.871, 18.926], [1.814, 7.601, 24.346], [3.566, 8.745, 24.768], [0.066, 3.498, 24.772], [7.779, 7.837, 19.67], [7.066, 1.056, 24.718], [0.115, -0.103, 21.084], [3.565, 1.054, 24.713], [1.816, 3.823, 22.955], [8.815, 1.101, 22.762], [5.316, 7.599, 24.342], [8.814, 7.6, 24.342], [7.157, 8.565, 16.884], [2.923, 3.042, 18.587], [-0.233, 4.147, 16.832], [5.731, 5.878, 18.811], [8.907, 6.779, 12.477], [2.088, 1.974, 17.258], [8.398, 2.111, 16.495], [5.475, 8.545, 14.335], [2.585, 8.606, 17.878], [-0.138, 3.915, 14.605], [6.034, -0.114, 18.78], [9.495, 0.18, 12.13], [6.917, 5.658, 14.202], [9.558, 7.605, 16.583], [7.073, 3.24, 17.09], [2.002, 7.176, 16.844], [4.14, 5.21, 13.766], [5.927, 4.459, 13.405], [0.187, 5.722, 14.788], [9.639, 9.215, 14.326], [-0.318, 0.859, 16.177], [6.11, 8.595, 18.484], [1.873, 4.572, 19.019], [5.16, 8.214, 20.162]]}, "run_times": ["melt and quench of 2 cells with the learned potential PET-MAD, 64 runs (168 atoms): 2,110 to 6,771 s each on 4 vCPUs (AMD EPYC, Intel Xeon).", "r²SCAN relaxation, 128 runs (168 atoms): 144 to 1,174 s each on 16 vCPUs (AMD EPYC, Intel Xeon).", "HSE06 single point, 4 runs (168 atoms): 467 to 1,101 s each on 16 vCPUs (AMD EPYC)."]}